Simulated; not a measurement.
{"material": "amorphous C₃₀Si₂₇N₂₅B₁₈ at 2.286 g/cm³", "family": "covalent amorphous films", "design": {"base": "Si", "second": "C", "second_percent": 30, "third": "B", "third_percent": 18, "fourth": "N", "fourth_percent": 25, "packing": 78}, "nominal_atomic_percent": {"B": 18.0, "C": 30.0, "N": 25.0, "Si": 27.0}, "method": "One cell of this glass, which learned potentials quenched from the melt and DFT then relaxed. One cell's values scatter about the glass's. Springs hindered gas molecules from forming while it was hot, and where there is Si they also hinder any O from bonding to C or H. The density is an input. So fast a quench leaves far more dangling bonds than a real film has, and the composition may really crystallise or unmix. VASP then calculated the cells in r²SCAN+rVV10 at one k-point, without spin. A cell counts as relaxed if no force is over 0.15 eV/Å. A learned potential proposes how the ions follow a strain or a field, and directions in which it slides are pinned. That can leave one cell's modulus a fifth too high. The moduli are Voigt's averages, an upper bound. Neighbours are counted within 0.4 Å of the sum of their covalent radii but not across four-membered rings, and their means are over the atoms other than hydrogen. The mean bond length averages each kind of bond's median, and leaves out bonds to hydrogen. The formation energy is from the elements' crystals and molecules, whose runs had their own cutoff and k-meshes, with no correction. The electrons' responses are plain r²SCAN's. The spectrum is of independent electrons on a finer mesh, with the empty bands raised by HSE06's shift. The index is at 633 nm, from ε∞ in a finite field, with that spectrum's dispersion. A defect's absorption can pull a cell's index below √ε∞.", "check_against_measurements": {"summary": "Against measurements on deposited films, at their measured densities, this method's mean error, and its root-mean-square error in a change, were: Young's modulus 15% high and 31% (9 cases, and 4 with no value); index 31% high and 76% (10 cases, and 7 with no value); dielectric constant κ 4% low and 23% (13 cases, and 1 with no value). Over amorphous materials of all sorts, they were 1% high and 2% for 50 bond lengths, and 1% high and 13% for 53 coordination numbers. The index did no better than predicting no change. No formation energy or thermal conductivity was compared.", "properties": {"Young's modulus": {"bar": "missed, with an error in a change of 31%, against a bar of 22% and 143% for predicting no change", "least_change_taken_as_resolved": "37%"}, "dielectric constant κ": {"bar": "missed, with an error in a change of 23%, against a bar of 15% and 40% for predicting no change", "least_change_taken_as_resolved": "27%"}, "mean bond length": {"bar": "missed, with an error in a change of 2.7% among films, against a bar of 2% and 22% for predicting no change", "least_change_taken_as_resolved": "4%"}, "mean coordination number": {"bar": "missed, with an error in a change of 13% (15% among films), against a bar of 10% and 69% for predicting no change", "least_change_taken_as_resolved": "17%"}}, "failed": {"refractive index": "an error in a change of 76%, against a bar of 3.5% and 18% for predicting no change"}}, "atoms_in_the_cell": {"B": 18, "C": 31, "N": 26, "Si": 28}, "density_g_per_cm3": 2.286, "youngs_modulus_gpa": 177.516, "mean_coordination": 3.379, "mean_bond_length_angstrom": 1.718, "formation_energy_ev_per_atom": -0.216, "pressure_gpa": -4.216, "bulk_modulus_gpa": 104.507, "shear_modulus_gpa": 72.938, "failures": [], "structure_from_the_learned_potential": {"cubic_cell_side_angstrom": 10.765, "positions_angstrom": {"B": [[5.823, 9.986, 5.162], [2.136, 10.45, 9.093], [4.58, 6.903, 2.291], [8.66, 4.189, 1.499], [9.246, 2.874, 6.143], [8.354, 6.302, 5.493], [2.304, 3.37, 0.706], [4.237, 3.948, 8.496], [6.36, 7.724, 9.066], [4.084, 6.509, 8.344], [2.392, 7.703, 1.711], [6.455, 1.395, 4.274], [0.006, 8.26, 1.589], [0.933, 9.092, 5.877], [0.359, 9.329, 10.507], [9.579, 5.413, 3.371], [6.248, 5.3, 0.859], [4.836, 3.233, 0.366]], "C": [[0.465, 6.595, 9.027], [3.396, 5.217, 8.941], [6.05, 2.246, 0.101], [10.68, 10.238, 5.871], [9.885, 4.958, 2.034], [10.147, 8.129, 0.136], [3.987, 9.625, 1.486], [5.808, 3.625, 8.587], [1.624, 1.75, 2.829], [1.596, 2.351, 1.658], [6.051, 6.49, 1.845], [1.811, 4.772, 0.358], [10.316, 6.671, 10.329], [8.449, 5.342, 8.103], [5.578, 2.117, 8.242], [3.355, 10.628, 8.185], [5.504, 1.285, 9.723], [8.677, 6.446, 7.06], [7.651, 4.788, 0.292], [5.07, 8.881, 6.109], [2.839, 9.233, 2.019], [1.592, 0.94, 3.848], [5.694, 6.571, 8.082], [5.187, 9.872, 1.03], [0.219, 10.452, 0.879], [0.064, 9.648, 2.318], [7.903, 10.467, 10.449], [7.76, 2.603, 5.885], [0.381, 3.583, 8.721], [7.909, 0.05, 1.234], [4.037, 2.502, 7.929]], "N": [[7.032, 6.919, 5.189], [3.505, 6.812, 1.356], [8.401, 2.676, 9.128], [9.42, 8.893, 8.297], [8.278, 2.934, 2.115], [4.567, 7.466, 3.651], [1.844, 1.085, 9.659], [2.109, 8.976, 4.803], [10.183, 0.769, 8.518], [3.518, 2.729, 0.097], [6.39, 9.437, 3.898], [4.971, 4.634, 0.658], [0.858, 8.009, 6.866], [5.973, 0.639, 5.436], [1.039, 7.244, 1.79], [9.198, 5.772, 4.551], [7.052, 7.044, 2.46], [7.912, 0.289, 7.587], [1.384, 9.307, 9.476], [7.565, 7.532, 9.833], [5.684, 9.021, 8.984], [3.355, 7.742, 8.203], [6.182, 1.14, 2.902], [7.55, 2.277, 4.578], [1.465, 1.68, 6.788], [10.067, 2.366, 5.02]], "Si": [[3.499, 5.499, 0.194], [4.348, 9.152, 7.851], [1.429, 4.955, 9.179], [0.707, 1.884, 8.349], [6.039, 10.3, 10.103], [8.712, 8.843, 9.907], [8.563, 0.975, 9.085], [1.643, 7.901, 8.424], [9.514, 0.165, 2.17], [3.121, 1.265, 6.952], [6.642, 5.023, 7.866], [9.471, 3.677, 8.016], [10.151, 7.435, 7.639], [6.343, 7.713, 3.861], [3.642, 1.539, 9.527], [0.524, 1.138, 5.399], [9.032, 2.13, 3.587], [9.58, 10.328, 7.334], [0.381, 5.761, 1.053], [3.732, 8.388, 4.84], [6.427, 10.28, 2.366], [6.505, 7.548, 6.683], [6.76, 1.363, 6.881], [7.099, 1.774, 1.567], [7.128, 3.421, 9.953], [1.131, 1.102, 0.479], [8.507, 6.045, 9.933], [1.671, 9.897, 3.32]]}}, "structure_relaxed_by_dft": {"cubic_cell_side_angstrom": 10.765, "positions_angstrom": {"B": [[5.894, 10.0, 5.183], [2.153, 10.402, 9.066], [4.603, 6.949, 2.239], [8.639, 4.222, 1.494], [9.131, 2.944, 6.232], [8.398, 6.207, 5.462], [2.31, 3.417, 0.74], [4.281, 3.945, 8.527], [6.368, 7.651, 9.033], [4.13, 6.441, 8.268], [2.406, 7.74, 1.694], [6.448, 1.489, 4.322], [10.764, 8.276, 1.575], [0.951, 9.1, 5.866], [0.4, 9.289, 10.522], [9.629, 5.28, 3.422], [6.272, 5.332, 0.819], [4.853, 3.239, 0.404]], "C": [[0.452, 6.566, 9.002], [3.423, 5.186, 8.931], [6.031, 2.221, 0.123], [10.673, 10.229, 5.849], [9.886, 4.95, 2.046], [10.151, 8.124, 0.134], [3.996, 9.653, 1.485], [5.806, 3.6, 8.635], [1.546, 1.793, 2.765], [1.519, 2.418, 1.614], [6.071, 6.568, 1.75], [1.838, 4.822, 0.381], [10.316, 6.666, 10.32], [8.477, 5.323, 8.134], [5.569, 2.076, 8.29], [3.3, 10.508, 8.048], [5.472, 1.26, 9.741], [8.583, 6.495, 7.04], [7.664, 4.788, 0.297], [5.153, 8.862, 6.093], [2.852, 9.268, 2.022], [1.502, 0.999, 3.809], [5.728, 6.471, 7.996], [5.214, 9.87, 1.05], [0.298, 10.422, 0.884], [0.053, 9.667, 2.301], [7.901, 10.461, 10.44], [7.577, 2.878, 6.013], [0.398, 3.527, 8.853], [7.91, 0.054, 1.22], [4.042, 2.486, 7.964]], "N": [[7.106, 6.876, 5.084], [3.54, 6.889, 1.288], [8.409, 2.658, 9.18], [9.433, 8.884, 8.297], [8.243, 2.966, 2.121], [4.601, 7.471, 3.626], [1.869, 1.034, 9.659], [2.168, 9.031, 4.803], [10.196, 0.74, 8.509], [3.515, 2.765, 0.157], [6.45, 9.449, 3.923], [4.998, 4.641, 0.677], [0.853, 8.0, 6.837], [6.012, 0.66, 5.466], [1.058, 7.277, 1.79], [9.284, 5.533, 4.653], [7.07, 7.17, 2.33], [7.93, 0.304, 7.578], [1.437, 9.257, 9.492], [7.561, 7.505, 9.817], [5.674, 8.957, 8.98], [3.377, 7.664, 8.115], [6.233, 1.153, 2.947], [7.362, 2.571, 4.625], [1.456, 1.698, 6.761], [9.913, 2.359, 5.122]], "Si": [[3.535, 5.522, 0.168], [4.372, 9.08, 7.794], [1.473, 4.948, 9.215], [0.695, 1.862, 8.365], [6.025, 10.263, 10.102], [8.712, 8.827, 9.902], [8.571, 0.963, 9.097], [1.663, 7.867, 8.393], [9.461, 0.151, 2.249], [3.05, 1.265, 7.121], [6.746, 4.8, 7.617], [9.484, 3.688, 8.106], [10.135, 7.419, 7.61], [6.388, 7.72, 3.812], [3.614, 1.59, 9.64], [0.437, 1.156, 5.385], [8.852, 2.263, 3.683], [9.581, 10.312, 7.325], [0.383, 5.78, 1.064], [3.787, 8.379, 4.837], [6.459, 10.286, 2.393], [6.62, 7.393, 6.644], [6.769, 1.4, 6.912], [7.089, 1.78, 1.567], [7.107, 3.42, 9.973], [0.896, 1.213, 0.398], [8.511, 6.025, 9.922], [1.677, 9.943, 3.304]]}}, "run_times": ["melt and quenches on learned NEPs in LAMMPS, and an anneal on PET-MAD-S 1.6, 6 runs (97 to 103 atoms): 4,719 to 5,438 s each on 4 vCPUs (AMD EPYC).", "r²SCAN+rVV10 relaxation in VASP, 6 runs (97 to 103 atoms): 478 to 3,373 s each on 16 vCPUs (AMD EPYC, Intel Xeon).", "r²SCAN response to a field in VASP, 2 runs (97 to 99 atoms): 1,962 to 2,216 s each on 16 vCPUs (AMD EPYC).", "r²SCAN response to a field in VASP (again, by damped steps, as the Born charges had missed their sum rule), 2 runs (97 to 99 atoms): 3,519 to 4,771 s each on 16 vCPUs (AMD EPYC).", "r²SCAN+rVV10 force constants in VASP, 2 runs (97 to 99 atoms): 340 to 974 s each on 16 vCPUs (AMD EPYC, Intel Xeon).", "r²SCAN+rVV10 elastic constants in VASP, 6 runs (97 to 103 atoms): 687 to 2,930 s each on 16 vCPUs (AMD EPYC, Intel Xeon).", "HSE06 levels in VASP, 4 runs (97 to 103 atoms): 79 to 845 s each on 16 vCPUs (AMD EPYC).", "r²SCAN optical spectrum in VASP, 4 runs (97 to 103 atoms): 217 to 500 s each on 16 vCPUs (Intel Xeon).", "r²SCAN response to a field in VASP, with no result, 2 runs: 48 to 57 s each on 16 vCPUs (Intel Xeon)."]}